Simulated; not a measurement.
{"formula": "Ag7Ga", "space_group": "Fm-3m", "property": "electric field gradients and quadrupole couplings", "method": {"name": "r²SCAN", "program": "dft", "known_error": "In our tests on 74 crystals, 83 quadrupole couplings of various elements lay typically 10% from the measured ones, and within 25% four times in five, though small ones can be far off."}, "notes": ["The gradients are for atoms at rest. Vzz is the tensor's principal value of largest size. A site's number counts its element's sites in the structure's order."], "values": {"sites": {"Ag1": {"Vzz_1e21_V_per_m2": 0.0}, "Ag2": {"Vzz_1e21_V_per_m2": -2.08, "asymmetry": 0.64, "Vzz_axis": "along ⟨100⟩"}, "Ga": {"Vzz_1e21_V_per_m2": 0.0}}}, "structure": {"cell": {"a": 8.172}, "sites": [["Ag", "4a", 0, 0, 0], ["Ag", "24d", 0, 0.25, 0.25], ["Ga", "4b", 0.5, 0.5, 0.5]], "relaxed_in": "r²SCAN", "starting_structure": "a calculated one from the Alexandria database"}, "ground_state": {"method": "r²SCAN", "program": "dft", "energy_above_hull_meV_per_atom": 11, "magnetic_order": "none"}, "notes_on_the_results": {"notes": ["At Ag2, a coarser mesh of k-points changes the gradient by 9%.", "By Löwdin's projections, Ag2's d orbitals hold 9.85 electrons, and dxy + dx²−y² − (dxz + dyz)/2 − dz² is −0.02, with z along the axis of Vzz. These counts move charge from anions to cations, so they compare only between sites with like neighbours, and to about 0.03 electron. A positive imbalance makes Vzz more positive, but uneven p orbitals, which aren't counted, often outweigh it."]}, "run_times": {"this_property": ["r²SCAN single point with electric field gradients, 2 runs (8 atoms): 10 s (11×11×11 k-mesh) and 15 s (14×14×14 k-mesh) on 4 vCPUs (AMD EPYC).", "r²SCAN single point (8 atoms, 9×9×9 k-mesh): 11 s on 4 vCPUs (AMD EPYC).", "Together these used 2.4 vCPU-minutes."]}}